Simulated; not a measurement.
{"formula": "Ga3AlO6", "space_group": "R-3", "property": "point defect", "of": {"defect": "Al on Ga's site", "site": ["Ga", "6c", 0, 0, 0.0737]}, "method": {"name": "r²SCAN supercell at one k-point, searched from several starting structures in PBEsol, corrected for its size, and set against HSE06's band edges, with the energies of the states that are stable or nearly so from a larger supercell of 220 atoms", "program": "VASP 6.6.1, with our DFT code for the band edges and the permittivity, and pydefect 0.10.1 for the correction", "known_error": "This sort of defect wasn't checked systematically, but donors' levels deeper than 0.1 eV were 0.4 eV from measured ones on average, and anion vacancies' 0.6 eV; formation energies were 0.5 eV off for Schottky and Frenkel pairs, nearly all in halides, and a like calculation of neutral oxygen vacancies was 0.8 eV off; those tests had no larger supercell."}, "notes": ["O₂ is taken as no richer than at 1000 K and 1 bar, and all else is at 0 K.", "An electron that might trap itself beside it wasn't sought. Only the nearest neighbours are listed, so longer bonds may be left out. An element's sites are numbered in the order in which the structure lists them. HSE06 often makes so wide a gap too narrow, by a few tenths of an eV or, in the widest, by over 2 eV, so levels may lie further from one edge or both than is given, and one just inside the true gap may be missed. The edges' error also passes into the formation energies of charged states, and of those with a shallow or localised carrier.", "The remaining notes are on the crystal's structure and ground state.", "The gap in r²SCAN is typically 20 to 30% too narrow, by our tests."], "caution": "Some of these results are doubtful; see the notes after them.", "values": {"host_band_gap_eV": 5.28, "stable_charges": [0], "transition_levels": [], "formation_energy_with_fermi_level_at_valence_band_top_eV": {"0": -0.16}, "formation_energy_with_fermi_level_in_mid_gap_eV": -0.16, "growth_for_these_energies": {"favours_the_defect": "most", "chemical_potentials_from_elements_at_0_K_eV": {"Al": -6.62, "Ga": -3.57}, "in_equilibrium_with": ["the phases into which the crystal would decompose, in its place", "solid Al₂O₃ from the Materials Project", "solid Ga₂O₃ from the Materials Project"]}}, "structure": {"cell": {"a": 4.929, "c": 26.675}, "sites": [["Ga", "6c", 0, 0, 0.0737], ["Ga", "6c", 0, 0, 0.1784], ["Ga", "6c", 0, 0, 0.3213], ["Al", "6c", 0, 0, 0.4258], ["O", "18f", 0.001, 0.2994, 0.3759], ["O", "18f", 0.0109, 0.6955, 0.1246]], "relaxed_in": "r²SCAN", "starting_structure": "an ordered model of a disordered alloy, made by putting other elements into a structure from the Materials Project or the Crystallography Open Database and relaxing it with the learned potential PET-OMat"}, "ground_state": {"method": "r²SCAN", "program": "our DFT code", "energy_above_hull_meV_per_atom": 21, "magnetic_order": "none"}, "notes_on_the_results": {"notes": ["Its formation energy is below zero at every Fermi level, so either the crystal takes up this defect in bulk, or a competing phase that would limit it isn't listed.", "Charges from +2 to −2 were calculated, in a supercell of 80 atoms whose images lie 9.9 Å apart. There, at one mean-value k-point, away from Γ, VASP relaxed 75 defect structures with PBEsol, and then, with r²SCAN, the best at each charge that the defect held. A relaxation stops, often at its first step in the second functional, once it is predicted to gain under 4 meV more in the first or 8 meV in the second, and that gain is counted. One that runs out of steps may have up to 50 meV left. The size correction (after Kumagai and Oba) uses a static permittivity of 11.5 to 16.3 by axis. Each of three sites of Ga had its own search through the charges. The numbers here are for the site Ga1, on which the defect costs least in r²SCAN, to within 0.1 eV, in mid-gap.", "Aligned by the mean electrostatic potential, HSE06's valence-band top lies 0.82 eV below r²SCAN's, and its conduction-band bottom 0.25 eV above r²SCAN's, whose gap is 4.21 eV with the supercell's settings. Unless it is said below, a deep level stays put while those edges move, so its depth changes by that edge's shift.", "With r²SCAN, VASP also relaxed the states that are stable or nearly so in a larger supercell, of 220 atoms whose images lie 13.0 Å apart, and corrected them likewise. That changed their energies by 0.00 eV at +1 with the hole trapped and 0.00 eV at 0. The results include those changes, while the structures, the relaxation that follows a capture and any other state's energy are the first cell's. Counting from the valence-band top, the first cell alone gave (+1/0) at 0.74 eV. Not all of that is settled.", "At a charge of 0, it has 6 O at 1.87 to 1.97 Å, where Ga had 6 O at 1.92 to 2.04 Å. At a charge of +1 the defect has the localised hole. 70% of its orbital is on one O, with 6% on another O nearby. The first O's 2 bonds to Al, of 1.87 to 1.97 Å, lengthen by between 0.02 and 0.12 Å, and its 2 bonds to Ga, of 1.93 to 2.10 Å, lengthen by between 0.08 and 0.33 Å. The O moves 0.19 Å relative to those neighbours.", "At a charge of +2 it or the atoms near it can rearrange, but the best such structure that was found misses being stable by 0.31 eV where it comes nearest: it has 6 O at 1.78 to 2.03 Å, where Ga had 6 O at 1.92 to 2.04 Å, and lies 0.3 Å off the site, and one O atom has moved 0.8 Å off its site, and two O have formed a bond of 1.54 Å.", "These energies put the crystal 21 meV per atom above its competing phases of other formulas, which is within the functional's error, so it is taken as level with them, which narrows the chemical potentials' range or fixes them.", "The following capture's numbers are only for information, and aren't settled, since the energy of one of its two charges isn't. At a charge of +1 the defect can capture an electron from the conduction-band bottom, which frees 4.54 eV. The atoms then move, by 2.3 amu^½ Å in mass-weighted distance, and give 1.35 eV to phonons, so the emission peaks at 3.19 eV. Of that relaxation, 0.39 eV is the correction for the cell's size, mostly for the ions' polarisation beyond it. The motion and its forces are only those within the cell. By the forces that set off that motion, the phonons' mean energy is 61 meV, and so the Huang–Rhys factor is 22. That makes the band 0.68 eV wide at half its height in the cold, and 0.74 eV at 300 K. The two states' parabolas cross 1.9 eV up, which is the classical barrier to capture without light. Any error in HSE06's gap passes into these energies.", "The levels on the other sites are only for information, and are from r²SCAN's energies in the first supercell, counted from HSE06's valence-band top. On Ga3 it costs 0.05 eV more in mid-gap, and has (+1/0) at 0.74 eV. On Ga2 it costs 0.16 eV more in mid-gap, and has (+1/0) at 0.91 eV.", "A hole traps itself beside it by 0.74 eV, and in the perfect crystal by 0.72 eV, so the defect hardly binds it, and the energy and levels at a charge of +1 aren't counted.", "These numbers aren't settled, and are only for information. With the Fermi level at the valence-band top, the formation energy came out at −0.58 eV at a charge of +2 and −0.89 eV at +1. A localised carrier's energy is from an orbital of the distorted cell without it, and moves with its band edge from r²SCAN to HSE06. Counted from the valence-band top, the runs put the level (+1/0) at 0.74 eV."]}, "run_times": {"this_property": ["Our DFT code, r²SCAN single point (20 atoms, 50 k-points): 4 s on 4 vCPUs (AMD EPYC).", "Our DFT code, HSE06 single point with band energies (20 atoms, 32 k-points, bands at 2 k-points): 32 s on 16 vCPUs (AMD EPYC).", "Our DFT code, r²SCAN single point with band energies (20 atoms, 108 k-points, bands at 4 k-points): 10 s on 4 vCPUs (AMD EPYC).", "Our DFT code, r²SCAN DFPT Γ-point phonons, permittivity and Born charges with their ground state (20 atoms, 50 k-points, further k-points of its own for the field's response): 22 s on 16 vCPUs (AMD EPYC).", "pydefect, finite-size charge corrections, 85 runs: 2 to 5 s each on 4 vCPUs, summing to 3.4 min.", "Its runs, timed or not, include those on the perfect crystal, and any on an element, but not those behind its hull of competing phases."]}}